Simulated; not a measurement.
{"formula": "InRh4Te8", "space_group": "F-43m", "property": "orbital make-up of the electronic states", "method": {"name": "r²SCAN+rVV10, with Löwdin's projections of the states", "program": "our DFT code", "known_error": "In our tests on 61 crystals, our DFT code and VASP agreed within 0.05 eV on a centre and 1 point on a share nine times in ten, but another choice of orbitals often changes a share by 10 to 60% of itself, and typically moves a centre by 0.1 eV, or by 0.3 for an early metal's d and 0.7 for a metal's p."}, "notes": ["Our DFT code projects the states on free atoms' orbitals, made orthogonal by Löwdin's method, and our own script averages over energy, so counts and shares are approximate.", "A shell's centre is the mean energy of the middle 80% of its filled states, over all its element's atoms, and its marks are the means around their 10% and 90% points. Its count includes its share of the bonds, so a formally empty shell has one too.", "Energies are from the Fermi level, and states are counted down to −12 eV, or −17 for In 5s, In 5p, Te 5s and Te 5p. A shell may have gaps between its marks, so its centre is a mean and needn't be a level. Weight in a distant band can pull a mark far out, and the centre too.", "Densities of states are of both spins, and are converged to about 5%, except beside narrow peaks and in dips. Those at the Fermi level are averaged over about 0.1 eV, so beside a steep edge they take in its tail.", "The rest of the states lies in shells that aren't named, such as most elements' outer s, or in no orbital, as between the atoms. Most metals' empty p shells aren't projected on, so their neighbours' counts and shares take in part of that weight.", "These states are calculated without spin–orbit coupling, which would split In 5p and Te 5p."], "caution": "The crystal's structure or ground state is in some doubt; see the notes after the results.", "structure": {"cell": {"a": 11.302}, "sites": [["In", "4a", 0, 0, 0], ["Rh", "16e", 0.3781, 0.3781, 0.3781], ["Te", "16e", 0.1419, 0.1419, 0.1419], ["Te", "16e", 0.6104, 0.6104, 0.6104]], "relaxed_in": "r²SCAN+rVV10", "starting_structure": "a calculated one from the Alexandria database"}, "values": {"filled_shells": {"In 5s": {"electrons_per_atom": 1.2, "centre_eV": -6.33, "lower_mark_eV": -11.9, "upper_mark_eV": -2.3}, "In 5p": {"electrons_per_atom": 1.8, "centre_eV": null, "lower_mark_eV": null, "upper_mark_eV": -1.2}, "Rh 4d": {"electrons_per_atom": 8.3, "centre_eV": -2.57, "lower_mark_eV": -4.6, "upper_mark_eV": -1.0}, "Te 5s": {"electrons_per_atom": 1.8, "centre_eV": -11.47, "lower_mark_eV": -12.6, "upper_mark_eV": -8.0}, "Te 5p": {"electrons_per_atom": 4.1, "centre_eV": -3.16, "lower_mark_eV": -5.3, "upper_mark_eV": -0.7}}, "states_at_the_fermi_level_per_eV_per_atom": 0.5, "mean_states_per_eV_per_atom_in_ranges_from_the_fermi_level": {"−1.5 to 0 eV": 0.9, "−0.3 to 0 eV": 0.74, "0 to 0.3 eV": 0.26, "0 to 1.5 eV": 0.34}, "shares_at_the_fermi_level_percent": {"Te 5p": 74, "Rh 4d": 20, "In 5p": 2, "Te 5s": 1, "the rest": 3}, "states_at_the_fermi_level_per_eV_per_atom_of_its_element": {"In 5s": 0.003, "In 5p": 0.12, "Rh 4d": 0.33, "Te 5s": 0.012, "Te 5p": 0.61}}, "ground_state": {"method": "r²SCAN+rVV10", "program": "our DFT code", "energy_above_hull_meV_per_atom": 75, "magnetic_order": "none"}, "notes_on_the_results": {"notes": ["Part of In 5p lies far down, among the s bands, which pull its lower mark down to −11.7 eV, and can pull its centre too, which comes out at −4.86 eV, so neither is given as a value.", "Within 1.5 eV of the Fermi level the density of states, per eV and atom and averaged over about 0.1 eV, is highest (1.85) at −1.35 eV. It stays above half of that from −1.88 to −0.93 eV, which reaches beyond those 1.5 eV. Within 1.5 eV of the Fermi level it is lowest (0.004) at +0.35 eV.", "The remaining notes are on the crystal's structure and ground state.", "Spin–orbit coupling takes the ground state's density of states at the Fermi level from 0.50 to 0.34 per eV per atom. So large a change may come from a sharp peak, and is then unreliable."]}, "run_times": {"this_property": ["Our DFT code, r²SCAN+rVV10 single point with density of states (13 atoms, 6×6×6 k-mesh, 10×10×10 k-mesh for the density of states): 23 s on 16 vCPUs (AMD EPYC)."]}}